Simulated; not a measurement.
{"material": "A free film of rutile (P4₂/mnm) SnO2 with (100) faces, 6 layers of cations thick, with its lattice free, bare", "series": ["A free film of rutile (P4₂/mnm) SnO2 with (100) faces, 6 layers of cations thick, bare. What changes is the strain.", "A free film of a compound in the phase rutile (P4₂/mnm) with (100) faces, 6 layers of cations thick, with its lattice free, bare. What changes is the compound."], "method": "Plane-wave PAW DFT in VASP 6.6.1, with static nuclei and a 600 eV cutoff, on a neutral periodic film of Sn6O12 with 14 Å of vacuum and a dipole correction. It was cut from the crystal's r²SCAN+rVV10 structure (indexed on a cell of 4.748, 4.748 and 3.201 Å at 90.0°, 90.0° and 90.0°), with a face of 3.201 × 4.748 Å at 90.0°. Energies are on a 5×2 k-mesh that is shifted off Γ. Levels are on a 6×4 one with Γ, which can miss a band's edge, and so are HSE06's energies, as differences from r²SCAN+rVV10's. One-shot HSE06 is HSE06's energy and levels on r²SCAN+rVV10's orbitals, without self-consistency. There is no vibrational energy, substrate or electrode. It began as the film that was found at that lattice with the help of the learned potential PET-MAD, whose search is in its own record, and r²SCAN+rVV10 then relaxed its atoms and its face's cell, with steps from PET-MAD. Areas are those before that, and its bonds are compared with the crystal's with that strain undone. Every atom was free, with no symmetry. The other functionals' values are single points on that structure and on its crystal's. By our own marks, a film keeps its phase if at most a twentieth of its middle layers' bonds break, as few are new, and as vectors they lie within 0.35 Å of the crystal's on average. A bond that moves by over 1.2 Å counts as broken.", "known_errors": ["r²SCAN+rVV10's bare surface energies, as means over Wulff shapes, against 17 measured on oxides, nearly all by calorimetry on powders: 28% off on average (our mark is 25%), and 7 are too large in size; the changes between them are 79% off (mark 50%), and 37 of 49 go the right way. This missed our marks. The measurements disagree too: monoclinic ZrO2 has 3.45 J/m² by its heat of solution (Radha et al., 2009), and 1.93 by that of adsorbing water (Drazin and Castro, 2015).", "r²SCAN+rVV10's shifts of the outer atoms, against 18 from diffraction on TiO2, Al2O3, MgO and ZnO: 64% off on average (our mark is 40%), and 12 are too large in size; 16 of 18 have the right sign. This missed our marks.", "The crystals' ionisation energies in HSE06, one-shot or self-consistent, against 9 from photoemission on oxides and GaN: 7% off on average (our mark is 10%), and 3 are too large in size; the changes between them are 71% off (mark 50%), and 24 of 27 go the right way. This missed our marks.", "A search with twice the effort, from another seed, found a lower form, by over 0.02 J/m², in 0 of 40 bare films that keep their phase. The largest gain was 0.00 J/m², or 0% of their mean surface energy.", "The records give the forms so found, but a film with no such start may have missed as much.", "In PBEsol, Quantum ESPRESSO's energies for each area differ from VASP's by 1.1% on average, in 82 of our bare films.", "On average over the 16 of our bare SnO2 films that had both, one-shot HSE06 differs from self-consistent HSE06 by 1.1% in the energy for each area, +0.05 eV (+0.6%) in the ionisation energy and +0.01 eV (+0.5%) in the gap."], "thickness_at_the_crystal's_density_nm": 1.42, "r²SCAN+rVV10_phase": "Of the 18 bonds that its middle has as cut, it has broken 0, and it has made 0 new. As vectors they lie 0.02 Å from the crystal's. The coordination there is 6.0. So it keeps its phase.", "energies": {"about": "The film's energy over that of its crystal, for the area of its two faces, so it's their mean.", "surface_energy_J_per_m2": {"r²SCAN+rVV10": 1.639, "r²SCAN": 1.411, "PBEsol": 1.237, "LDA": 1.478, "one-shot HSE06": 1.278, "spread_as_percent_of_the_main_value": 25}, "the_compound's_usual_phase": "rutile (P4₂/mnm)", "the_film's_energy_over_that_phase's_crystal_meV_per_cation": {"r²SCAN+rVV10": 518.0, "r²SCAN": 446.2, "PBEsol": 391.0, "LDA": 467.2, "one-shot HSE06": 404.0}}, "r²SCAN+rVV10_stress": {"principal_strains_percent": [1.17, -1.74], "energy_gained_by_freeing_the_lattice_meV_per_cation": 14.0}, "levels_eV": {"the_top's_vacuum_over_the_bottom's": {"r²SCAN+rVV10": 0.0, "r²SCAN": 0.0, "PBEsol": 0.0, "LDA": 0.0}, "about_the_edges": "Against the vacuum beside each face. The film's own edges are its last filled and first empty levels, wherever in the film they lie. The crystal's edges are those of the bulk, placed by the mean potential at the middle layers' cations, so they leave out surface states and confinement.", "the_film's_own_edges": {"r²SCAN+rVV10": {"top": {"ionisation_energy": 8.54, "electron_affinity": 6.31}, "bottom": {"ionisation_energy": 8.53, "electron_affinity": 6.31}, "gap": 2.22}, "one-shot HSE06": {"top": {"ionisation_energy": 9.35, "electron_affinity": 6.12}, "bottom": {"ionisation_energy": 9.35, "electron_affinity": 6.12}, "gap": 3.24}}, "the_crystal's_edges": {"r²SCAN+rVV10": {"top": {"ionisation_energy": 8.48, "electron_affinity": 6.7}, "bottom": {"ionisation_energy": 8.48, "electron_affinity": 6.7}, "gap": 1.78}, "one-shot HSE06": {"top": {"ionisation_energy": 9.35, "electron_affinity": 6.49}, "bottom": {"ionisation_energy": 9.35, "electron_affinity": 6.48}, "gap": 2.87}}}, "r²SCAN+rVV10_structure": {"about": "Coordinations are Hoppe's effective ones, with their weighted bond lengths. An anion's charge is Bader's, with its hydrogens'. A face's anions are those down to 1.2 Å under its outer layer of cations.", "space_group_within_0.05_A": "Pmn2_1", "its_cut_leaves_two_like_faces": true, "the_crystal": {"coordination": 6.0, "bond_A": 2.061, "bader_charge_e": 2.6, "anions": ["4 O on 3 cations at 2.06 Å, -1.30 e"]}, "layers_of_cations_from_the_top": {"coordination": [4.9, 6.0, 6.0, 6.0, 6.0, 4.9], "bond_A": [2.036, 2.055, 2.056, 2.056, 2.055, 2.036], "bader_charge_e": [2.46, 2.6, 2.61, 2.61, 2.6, 2.46]}, "spacings_between_them_A": [2.401, 2.382, 2.381, 2.381, 2.401], "their_changes_from_the_crystal's_percent": [1.1, 0.3, 0.3, 0.3, 1.1], "each_face's_anions_and_any_foreign_ones_inside": {"top": ["1 O on 2 cations at 1.99 Å, -1.16 e", "1 O on 3 cations at 2.09 Å, -1.28 e"], "bottom": ["1 O on 2 cations at 1.99 Å, -1.16 e", "1 O on 3 cations at 2.09 Å, -1.28 e"]}, "cell_A": [[3.145, 0.0, 0.0], [0.0, 4.803, 0.0], [0.0, 0.0, 28.0]], "fractional_positions": {"O": "0.0037 0.3680 0.7506; 0.0037 0.7305 0.6829; 0.5037 0.2142 0.6592; 0.5037 0.8099 0.5950; 0.0037 0.3105 0.5752; 0.0037 0.7036 0.5096; 0.5037 0.2036 0.4903; 0.5036 0.8104 0.4248; 0.0036 0.3097 0.4050; 0.0037 0.7141 0.3407; 0.5037 0.2304 0.3170; 0.5037 0.8675 0.2494", "Sn": "0.5037 0.4962 0.7133; 0.0037 0.0082 0.6275; 0.5037 0.5074 0.5425; 0.0036 0.0074 0.4575; 0.5036 0.5081 0.3724; 0.0037 0.9960 0.2867"}}, "run_times": ["a crystal's r²SCAN+rVV10 relaxation in VASP, with steps from PET-MAD (6 atoms): 398 s on 16 vCPUs (AMD EPYC).", "a search of the faces with the learned potential PET-MAD, 2 runs (18 atoms): 106 to 299 s each on 16 vCPUs (Intel Xeon).", "a film's r²SCAN+rVV10 relaxation in VASP, with steps from PET-MAD, 2 runs (18 atoms): 778 to 920 s each on 16 vCPUs (AMD EPYC).", "a film's single points in VASP, in r²SCAN+rVV10, r²SCAN, PBEsol and the LDA, with Bader's charges by critic2 (18 atoms): 438 s on 16 vCPUs (Intel Xeon).", "a film's one-shot HSE06 single point in VASP, after one in r²SCAN+rVV10 (18 atoms): 512 s on 16 vCPUs (AMD EPYC).", "a crystal's single points in VASP, in r²SCAN+rVV10, r²SCAN, PBEsol and the LDA, with Bader's charges by critic2 (6 atoms): 162 s on 8 vCPUs (AMD EPYC).", "a crystal's one-shot HSE06 single point in VASP, after one in r²SCAN+rVV10, 2 runs (6 atoms): 343 to 353 s each on 16 vCPUs (AMD EPYC).", "a crystal's single points in VASP, in r²SCAN+rVV10, r²SCAN, PBEsol and the LDA, with Bader's charges by critic2 (6 atoms): 265 s on 16 vCPUs (Intel Xeon)."]}